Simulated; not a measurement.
{"title": "HCl breaking the Si–O back bond of (*N)(*O)₂SiF, on amorphous Si₂N₂O with 1.7 NH₂, 3.4 OH and 3.4 NH per nm², at site 2", "sort": "cleavage of a back bond", "process": "chemical etching, by neutral molecules or atoms in a vacuum, with no ions, light or solvent", "equation": "(*N)(*O)₂SiF + HCl(g) → (*N)(*O)SiClF + *OH", "notation": "A star marks an atom that is bound to the rest of the solid, a dot a dangling bond, and (g) one molecule or atom in the gas.", "surface": "amorphous Si₂N₂O with 1.7 NH₂, 3.4 OH and 3.4 NH per nm². On the reacting Si atom, F took the place of NH₂. The values are those of this slab's site 2 alone, and a glass's other sites can differ widely, even with the same formula.", "molecules": ["HCl, hydrogen chloride"], "series": [{"series": "A molecule breaks one of a surface atom's bonds (the proton's relay: none; the surface: amorphous Si₂N₂O with 1.7 NH₂, 3.4 OH and 3.4 NH per nm²; the site: 2; the bond: to *O (a back bond); the atom's end groups: F; the atom's bonds to the solid: 3)", "what_changes": "the etchant", "here": "HCl"}, {"series": "A molecule breaks one of a surface atom's bonds (the etchant: HCl; the proton's relay: none; the surface: amorphous Si₂N₂O with 1.7 NH₂, 3.4 OH and 3.4 NH per nm²; the site: 2; the atom's end groups: F; the atom's bonds to the solid: 3; the kind of bond: one to the solid)", "what_changes": "the bond", "here": "to *O (a back bond)"}, {"series": "A molecule breaks one of a surface atom's bonds (the etchant: HCl; the proton's relay: none; the surface: amorphous Si₂N₂O with 1.7 NH₂, 3.4 OH and 3.4 NH per nm²; the site: 2; the bond: to *O (a back bond); the atom's bonds to the solid: 3)", "what_changes": "the atom's end groups", "here": "F"}, {"series": "A molecule breaks one of a surface atom's bonds (the etchant: HCl; the proton's relay: none; the atom's end groups: F; the atom's bonds to the solid: 3; the kind of bond: one to the solid)", "what_changes": "the surface and its site, and where an atom has unlike bonds the one that breaks", "here": "amorphous Si₂N₂O with 1.7 NH₂, 3.4 OH and 3.4 NH per nm²; site 2; (*N)(*O)₂SiF; bond to *O (a back bond)"}, {"series": "A molecule breaks one of a surface atom's bonds (the etchant: HCl; the proton's relay: none; the surface: amorphous Si₂N₂O with 1.7 NH₂, 3.4 OH and 3.4 NH per nm²; the site: 2; the atom's end groups at first: F; the kind of bond: one to the solid; the earlier steps' gas: HF)", "what_changes": "the number of earlier steps on that atom, and where an atom has unlike bonds the one that breaks", "here": "0, (*N)(*O)₂SiF, bond to *O (a back bond)"}], "method": {"slab": "The slab was cut from a glass that learned NEP potentials quenched from the melt, and that r²SCAN+rVV10 relaxed to zero stress. Its lower part is held, and the cut bonds there are capped with H. The learned PET-MAD-S 1.6 annealed both the glass and the slab's top, and r²SCAN+rVV10 then chose among several forms. For this record DFT relaxed all but the 43 held atoms of the slab's 113 (Si₃₅N₃₇H₂₂O₁₈F), in a periodic cell of 10.92 by 10.79 Å at 90° (1.18 nm²) that is 25 Å high. The cell's sides and the held atoms' places were set beforehand, with our DFT code, another plane-wave PAW code.", "dft": "Plane-wave PAW DFT in VASP 6.6.1, with a cutoff of 500 eV, the Γ point alone, Gaussian smearing of 0.01 eV and a dipole correction. Each gas is one molecule in a box, at the same cutoff. The PAW datasets are VASP's Cl_h, F_GW_new, H_GW, N_GW_new, O_GW_new and Si, whose projectors are applied in real space on slabs. Structures were converged on r²SCAN+rVV10's own forces, to 0.03 eV/Å unless a doubt says otherwise, by our optimiser, in which a learned potential only chooses the next point. A few later relaxations took BFGS steps instead. Each energy is then a single point from a fresh start, with its total moment held at a whole number. Where a closed shell on a slab had orbitals that polarise easily, or a narrow gap, a start with opposed moments was tried too, and a triplet if that won, if the gap was narrow or, in r²SCAN+rVV10, if one atom had filled and empty levels close together. A molecule with a small gap was tried at other total moments. Other methods began from r²SCAN+rVV10's moments, and on a slab kept an open shell's total. The lowest state is given, and that search can miss a lower one. The values in HSE06-D3(BJ), rev-vdW-DF2 and RPBE are such single points on r²SCAN+rVV10's structures, and not those methods' own minima or saddles. RPBE has no dispersion term, so can put a state that dispersion binds, as it does a large adsorbed molecule, far too high. Short launches in RPBE start each run, seed its spins, and print the charges of r²SCAN+rVV10's orbitals, which they then hold still. Their energies and forces, of which VASP can warn, aren't used. HSE06's exact exchange is on VASP's coarser grid (PRECFOCK = Fast), which by an estimate puts about 1% of such cases off by 0.02 to 0.05 eV, or over 10% of a small value.", "search": "Paths were searched with the potential PET-MAD (PET-MAD-S 1.6, learned from r²SCAN without spin), with D3(BJ) added. From 2 choices of reacting atoms it relaxed 155 poses with the bonds half made, tried to climb from 7 of them to saddles, and drove the bonds from 16 other starts, and found 21 paths, repeats included. 4 of the lowest paths were then tried in DFT. The record gives one that runs downhill from the gas if there is one, and otherwise the lowest, preferring those without side reactions. Each saddle has a negative curvature in DFT, and was followed down on both sides. A lower path, or another reaction altogether, may exist. Any barrier between the gas and the path's start wasn't searched for in DFT. Beside those counts, a second search from 24 new starts, with another learned potential, offered DFT two further paths. The path that is given came from it. The lowest product was also sought by a second search, from new starts. Adsorbed forms were then sought again, by 113 relaxations on PET-MAD, this time also keeping those in which a proton passes to a base. Some began on the nearby NH₂ groups, which was only tried for hydrogen halides. DFT relaxed 3 of the new forms, which gave the adsorbed complex.", "zero_point_terms": "They are harmonic, from the vibrations of 8 atoms at and around the reacting bonds, with all the others held. DFT's are from central differences of 0.03 Å, which soften the turning of an X–H, so that a free H₂'s or HF's reads up to about 200i cm⁻¹. "}, "known_errors": ["Where 17 saddles from the same search were set against experiments, mostly for small molecules on silicon and metals, r²SCAN+rVV10's energy from the gas was off by 0.38 eV on average (70% of their mean size), and too low in 16. Against seven measured activation energies of eliminations from silanes, halodisilanes and germanes in the gas, r²SCAN+rVV10 with zero-point terms was off by 0.18 eV on average (8%), and missed our mark on the changes between like reactions (0.28 eV off, or about 100% of their mean size). On those molecules ωB97M-V (7%) and CCSD(T) (5%) met our marks. The highest step of one atom's removal didn't predict the measured activation energies of eight whole etches of Si and SiO₂, and missed our mark. Three of those, all by halogens or their atoms, had a stage for which no path to a stable product was found, and the other five were off by 0.8 eV on average (about 80%). These checks, and any counts of repeated searches, are from calculations in our DFT code, another code. The quickest 26 of 28 steps that were searched afresh in both codes had the same sort of outcome, though in one a search found only a part of the path. Their r²SCAN+rVV10 barriers and other energies differed by a mean 0.018 eV (under 2%), and by at most 0.05 eV but for two reaction energies (0.13 and 0.28 eV), whose searches probably found different products. The other 2 weren't compared.", "In a random 44 steps with a whole barrier, a harder search from another seed moved that by a mean 0.04 eV (3%), and lowered no highest saddle by over 0.05 eV, but in two it found only a barrier 0.3 or 0.5 eV (5 or 48%) higher. Of eight with a partial or stray path, it lowered one by 1.05 eV (75% of those barriers' mean). Of 11 with no barrier, it gave a saddle in one. ", "Energies are electronic ones, extrapolated to no smearing, with no zero-point, thermal or entropy terms and no spin–orbit coupling. They hold for this slab and coverage, and the slab's size wasn't varied for this case.", "A lower adsorbed form may still lie nearby. "], "doubts": ["This is one patch of 1.2 nm² of one glass, whose sites differ from each other and from other patches'. Its top has tetrahedra that share an edge, which may be unusually reactive."], "reacting_bonds": {"mechanism_searched": "The reacting Si atom gains Cl, and the O atom from which it parts gains H.", "site_and_mechanism": "directly", "bonds_to_form": ["Si84–Cl114", "O74–H115"], "bonds_to_break": ["Cl114–H115", "Si84–O74"]}, "outcome": "One saddle was found on the path.", "values": [{"quantity": "barrier", "definition": "The energy of the saddle less that of the adsorbed complex. The path itself starts 0.20 eV above the latter, and no barrier between those two was calculated.", "eV": {"r²SCAN+rVV10": 1.3, "HSE06-D3(BJ)": 1.33, "rev-vdW-DF2": 1.34, "RPBE": 1.59}, "agreement": "The slab's 3 methods with dispersion span 0.04 eV, or 3% of r²SCAN+rVV10's value.", "zero_point_term_to_add_eV": {"r²SCAN+rVV10": -0.06}}, {"quantity": "saddle's energy from the gas", "definition": "The energy of the saddle less that of the reactants apart. It's negative where the saddle lies below the gas's level.", "eV": {"r²SCAN+rVV10": 0.57, "HSE06-D3(BJ)": 0.61, "rev-vdW-DF2": 0.64, "RPBE": 1.27}, "agreement": "The slab's 3 methods with dispersion agree on the sign, and span 0.07 eV, or 12% of r²SCAN+rVV10's value. RPBE, without dispersion, has the same sign as r²SCAN+rVV10.", "zero_point_term_to_add_eV": {"r²SCAN+rVV10": 0.08}}, {"quantity": "reverse barrier", "definition": "The energy of the saddle less that of the path's end.", "eV": {"r²SCAN+rVV10": 0.43, "HSE06-D3(BJ)": 0.43, "rev-vdW-DF2": 0.47, "RPBE": 0.64}, "agreement": "The slab's 3 methods with dispersion span 0.04 eV, or 9% of r²SCAN+rVV10's value.", "zero_point_term_to_add_eV": {"r²SCAN+rVV10": -0.04}}, {"quantity": "adsorption energy", "definition": "The energy of the adsorbed complex less that of the reactants apart. It's negative where the gas binds, and includes a proton's move to a base. Only places near the reacting sites were searched.", "eV": {"r²SCAN+rVV10": -0.72, "HSE06-D3(BJ)": -0.72, "rev-vdW-DF2": -0.7, "RPBE": -0.32}, "agreement": "The slab's 3 methods with dispersion agree on the sign, and span 0.02 eV, or 3% of r²SCAN+rVV10's value. RPBE, without dispersion, has the same sign as r²SCAN+rVV10.", "zero_point_term_to_add_eV": {"r²SCAN+rVV10": 0.14}}, {"quantity": "reaction energy", "definition": "The energy of the path's end less that of the reactants apart. It's negative where the step releases energy. The product is the minimum in which this path ends, and may not be the lowest.", "eV": {"r²SCAN+rVV10": 0.14, "HSE06-D3(BJ)": 0.17, "rev-vdW-DF2": 0.17, "RPBE": 0.63}, "agreement": "The slab's 3 methods with dispersion agree on the sign, and span 0.03 eV, or 21% of r²SCAN+rVV10's value. RPBE, without dispersion, has the same sign as r²SCAN+rVV10.", "zero_point_term_to_add_eV": {"r²SCAN+rVV10": 0.12}}, {"quantity": "reaction energy to the lowest product found", "definition": "The same equation's energy, to the lowest product found, which was built from another halogen's product of this step, and relaxed by DFT. No path to that product was calculated. This case's series take this value. Its route or site: directly. In it O74 is bonded to H115 and Si60; Si84 is bonded to O78, F113, N77 and Cl114; Cl114 is bonded to Si84; H115 is bonded to O74.", "eV": {"r²SCAN+rVV10": 0.08, "HSE06-D3(BJ)": 0.13, "rev-vdW-DF2": 0.12, "RPBE": 0.57}, "agreement": "The slab's 3 methods with dispersion agree on the sign, and span 0.05 eV. RPBE, without dispersion, has the same sign as r²SCAN+rVV10."}], "rate_constants": {"about": "log₁₀ of rates in s⁻¹ over one saddle at one site, by harmonic transition-state theory. Each takes its method's energies, and r²SCAN+rVV10's quantum vibrations of the atoms that the zero-point terms cover, with those under 50 cm⁻¹ raised to that. The spread is that of the methods with dispersion. It isn't the whole error, since tunnelling, other paths, anharmonic motion and the other atoms' entropy are left out. None is given where a barrier is too low for the theory, or from a molecule that the method binds by under 3kT. They haven't been checked against measurements, and aren't rates of growth or etching.", "tables": [{"of": "From the gas over the saddle. It's for a free site and an ideal gas at 1 Torr, and holds while adsorbed molecules mostly desorb again. None is given where they would mostly fill the site.", "rates": [{"celsius": 25, "log10_per_second": {"r²SCAN+rVV10": -8.7, "HSE06-D3(BJ)": -9.2, "rev-vdW-DF2": -9.9, "RPBE": -20.5}, "spread_in_decades": 1.2}, {"celsius": 250, "log10_per_second": {"r²SCAN+rVV10": -4.1, "HSE06-D3(BJ)": -4.4, "rev-vdW-DF2": -4.8, "RPBE": -10.8}, "spread_in_decades": 0.7}, {"celsius": 600, "log10_per_second": {"r²SCAN+rVV10": -1.5, "HSE06-D3(BJ)": -1.7, "rev-vdW-DF2": -2.0, "RPBE": -5.6}, "spread_in_decades": 0.5}]}, {"of": "From the adsorbed complex over the saddle. The molecule can desorb instead, so this doesn't rank gases by how readily they react. ", "rates": [{"celsius": 25, "log10_per_second": {"r²SCAN+rVV10": -8.5, "HSE06-D3(BJ)": -9.0, "rev-vdW-DF2": -9.3, "RPBE": -13.5}, "spread_in_decades": 0.8}, {"celsius": 250, "log10_per_second": {"r²SCAN+rVV10": 0.6, "HSE06-D3(BJ)": 0.3, "rev-vdW-DF2": 0.2, "RPBE": -2.2}, "spread_in_decades": 0.4}, {"celsius": 600, "log10_per_second": {"r²SCAN+rVV10": 5.5, "HSE06-D3(BJ)": 5.4, "rev-vdW-DF2": 5.3, "RPBE": null}, "spread_in_decades": 0.2}]}, {"of": "Backwards from the path's end over the saddle.", "rates": [{"celsius": 25, "log10_per_second": {"r²SCAN+rVV10": 5.6, "HSE06-D3(BJ)": 5.6, "rev-vdW-DF2": 4.9, "RPBE": 2.1}, "spread_in_decades": 0.7}, {"celsius": 250, "log10_per_second": {"r²SCAN+rVV10": 8.3, "HSE06-D3(BJ)": 8.3, "rev-vdW-DF2": 8.0, "RPBE": 6.3}, "spread_in_decades": 0.3}, {"celsius": 600, "log10_per_second": {"r²SCAN+rVV10": 9.8, "HSE06-D3(BJ)": 9.8, "rev-vdW-DF2": 9.6, "RPBE": 8.6}, "spread_in_decades": 0.2}]}]}, "notes": ["In the adsorbed complex a proton is already shared or has passed to a base, and no other bond has changed. That is the lowest state found before the highest saddle."], "states": {"about": "All of these are r²SCAN+rVV10's, unless a key names another method. An atom's number is its place in the cell, and a bonded neighbour is any atom within about 1.3 times the sum of the covalent radii, which at a saddle can be a mere contact. Energies count from the surface before the step, with any arriving gas far away. An imaginary wavenumber is from DFT's curvature along a direction that the optimiser's model gave, so its size is roughly a lower limit. Stiff vibrations are the harmonic ones above 1300 cm⁻¹, of the atoms around the reacting bonds alone. A slab's gap and edges are those of the whole thin slab at its k-points, surface states and underside included, so they aren't the material's own. Where a molecule has no bound empty level, its LUMO is a state of its box. The dipole is the whole cell's, and is positive where its positive end is on top. Bader's charges are from VASP's smooth valence density, in basins that critic2 found, and in tests lay up to 0.23 e from those of our DFT code (about 6% of Si's, and 10% of H's). ", "in_order": [{"state": "the surface before the step", "is": "a minimum", "lengths_Å": {"Si84–O74": 1.62}, "bonded_neighbours_Å": {"O74": "Si84 1.62, Si60 1.65", "Si84": "F113 1.59, O74 1.62, O78 1.62, N77 1.70"}, "bader_charges_e": {"O74": -1.63, "Si84": 3.23}, "gap_eV": {"r²SCAN+rVV10": 4.48, "HSE06-D3(BJ)": 5.28}, "band_edges_from_the_vacuum_eV": {"r²SCAN+rVV10": {"highest_filled": -6.01, "lowest_empty": -1.52}, "HSE06-D3(BJ)": {"highest_filled": -6.67, "lowest_empty": -1.39}}, "dipole_e_Å": -0.38, "angles_deg": {"Si84–O74–Si60": 125}}, {"state": "the arriving gas", "is": "a molecule of HCl", "lengths_Å": {"Cl114–H115": 1.28}, "stiff_vibrations_per_cm": [2979], "bonded_neighbours_Å": {"Cl114": "H115 1.28", "H115": "Cl114 1.28"}, "bader_charges_e": {"Cl114": -0.3, "H115": 0.3}, "homo_lumo_gap_eV": {"r²SCAN+rVV10": 7.79, "HSE06-D3(BJ)": 8.3}}, {"state": "the adsorbed complex", "is": "a minimum off the path, the lowest that was found before the step's heavy atoms react, which may lie at another site", "energy_eV": -0.72, "lengths_Å": {"Cl114–H115": 1.92, "H115–N106": 1.09, "Cl114–H110": 2.09}, "stiff_vibrations_per_cm": [2229], "bonded_neighbours_Å": {"N106": "H107 1.02, H108 1.03, H115 1.09, Si76 1.82", "H110": "O109 0.98", "Cl114": "none", "H115": "N106 1.09"}, "bader_charges_e": {"N106": -1.56, "H110": 0.69, "Cl114": -0.75, "H115": 0.54, "sum over the atoms from the gas": -0.21}, "gap_eV": {"r²SCAN+rVV10": 4.45, "HSE06-D3(BJ)": 5.27}, "dipole_e_Å": -0.63, "other_bonds_since_the_reactants": "N106–H115 formed"}, {"state": "the path's start", "is": "a minimum", "energy_eV": -0.53, "lengths_Å": {"Si84–Cl114": 4.1, "O74–H115": 3.3, "Cl114–H115": 1.33, "Si84–O74": 1.62}, "stiff_vibrations_per_cm": [2218], "bonded_neighbours_Å": {"O74": "Si84 1.62, Si60 1.65", "Si84": "F113 1.58, O74 1.62, O78 1.62, N77 1.70", "Cl114": "H115 1.33", "H115": "Cl114 1.33"}, "bader_charges_e": {"O74": -1.63, "Si84": 3.23, "Cl114": -0.47, "H115": 0.45, "sum over the atoms from the gas": -0.02}, "gap_eV": {"r²SCAN+rVV10": 4.5, "HSE06-D3(BJ)": 5.3}, "dipole_e_Å": -0.59}, {"state": "the saddle", "is": "a saddle", "energy_eV": 0.57, "lengths_Å": {"Si84–Cl114": 2.8, "O74–H115": 1.05, "Cl114–H115": 1.85, "Si84–O74": 1.74}, "angles_deg": {"H115–Cl114–Si84": 53, "O74–Si84–Cl114": 68, "Cl114–H115–O74": 134, "Si84–O74–H115": 105}, "stiff_vibrations_per_cm": [2477], "bonded_neighbours_Å": {"O74": "H115 1.05, Si84 1.74, Si60 1.76", "Si84": "F113 1.58, O78 1.60, O74 1.74, N77 1.68", "Cl114": "none", "H115": "O74 1.05"}, "bader_charges_e": {"O74": -1.57, "Si84": 3.22, "Cl114": -0.71, "H115": 0.66, "sum over the atoms from the gas": -0.04}, "gap_eV": {"r²SCAN+rVV10": 4.53, "HSE06-D3(BJ)": 5.32}, "dipole_e_Å": -0.77}, {"state": "the path's end", "is": "a minimum", "energy_eV": 0.14, "lengths_Å": {"Si84–Cl114": 2.06, "O74–H115": 0.97, "Cl114–H115": 2.68, "Si84–O74": 2.52}, "stiff_vibrations_per_cm": [3738], "bonded_neighbours_Å": {"O74": "H115 0.97, Si60 1.65", "Si84": "O78 1.62, F113 1.64, N77 1.69, Cl114 2.06", "Cl114": "Si84 2.06", "H115": "O74 0.97"}, "bader_charges_e": {"O74": -1.46, "Si84": 3.14, "Cl114": -0.76, "H115": 0.65, "sum over the atoms from the gas": -0.11}, "gap_eV": {"r²SCAN+rVV10": 4.47, "HSE06-D3(BJ)": 5.28}, "dipole_e_Å": -0.31}]}, "structures": {"about": "Positions in Å of the reacting groups and the atoms that hold them, with the vacuum along +z. The minima and saddles are r²SCAN+rVV10's. The slab is periodic in its plane, so two bonded atoms may be printed a cell apart.", "the path's start": "Si60 5.93 0.19 13.46; O74 6.60 1.03 14.70; N77 4.36 2.44 14.87; O78 6.80 3.73 14.93; Si84 5.99 2.39 15.35; F113 6.08 2.31 16.93; Cl114 7.93 -0.21 17.86; H115 7.61 -1.15 16.96", "the saddle": "Si60 5.89 0.16 13.41; O74 6.52 1.02 14.82; N77 4.40 2.42 14.67; O78 6.76 3.77 14.97; Si84 5.89 2.51 15.45; F113 5.47 2.56 16.97; Cl114 8.07 1.58 16.94; H115 7.34 0.80 15.43", "the path's end": "Si60 5.92 0.15 13.42; O74 6.72 0.90 14.66; N77 4.43 2.41 14.86; O78 6.94 3.71 15.02; Si84 5.75 2.93 15.79; F113 5.17 4.19 16.67; Cl114 6.36 1.77 17.37; H115 7.12 0.28 15.28"}, "run_times": ["r²SCAN+rVV10 relaxation in VASP, with the learned potential PET-MAD choosing the steps (113 atoms): 473 s on 16 vCPUs (AMD EPYC).", "r²SCAN+rVV10 single point in VASP, after a rough start in RPBE, 17 runs (113 to 115 atoms): 185 to 973 s each on 32 vCPUs (AMD EPYC, Intel Xeon).", "search for the lowest product with the learned potential PET-MAD and D3(BJ) (115 atoms): 721 s on 16 vCPUs (AMD EPYC).", "search for the step's paths with the learned potential PET-MAD and D3(BJ) (115 atoms): 4,700 s on 16 vCPUs (AMD EPYC).", "starts for a second search with the learned potential PET-MAD and D3(BJ) (115 atoms): 581 s on 8 vCPUs (AMD EPYC).", "searches for saddles and their ends with a learned potential, and not DFT (115 atoms): 101 s on one shared H100.", "single points on a second search's paths with the learned potential PET-MAD and D3(BJ) (115 atoms): 113 s on 4 vCPUs (AMD EPYC).", "r²SCAN+rVV10 relaxation in VASP, with the learned potential PET-MAD choosing the steps, 15 runs (113 to 115 atoms): 179 to 641 s each on 32 vCPUs (AMD EPYC, Intel Xeon).", "r²SCAN+rVV10 relaxation of a molecule in VASP, with the learned potential PET-MAD choosing the steps (2 atoms): 57 s on 8 vCPUs (AMD EPYC).", "r²SCAN+rVV10 single point of a molecule in VASP, after a rough start in RPBE (2 atoms): 91 s on 8 vCPUs (AMD EPYC).", "r²SCAN+rVV10 search for saddles and their ends in VASP, with the learned potential PET-MAD choosing the steps (115 atoms): 5,198 s on 32 vCPUs (AMD EPYC).", "first guesses at the step's saddles with the learned potential PET-MAD and D3(BJ) (115 atoms): 318 s on 16 vCPUs (Intel Xeon).", "relaxations with a learned potential, and not DFT (115 atoms): 22 s on one shared H100.", "checks of the proposed structures with the learned potential PET-MAD and D3(BJ) (115 atoms): 34 s on 8 vCPUs (AMD EPYC).", "r²SCAN+rVV10 relaxation in VASP, by BFGS steps (115 atoms): 788 s on 32 vCPUs (Intel Xeon).", "rev-vdW-DF2 single point in VASP, after a rough start in RPBE, 6 runs (113 to 115 atoms): 121 to 229 s each on 16 vCPUs (AMD EPYC, Intel Xeon).", "RPBE single point in VASP, after a rough start in RPBE, 6 runs (113 to 115 atoms): 109 to 231 s each on 16 vCPUs (AMD EPYC).", "HSE06-D3(BJ) single point in VASP, after a rough start in RPBE, 6 runs (113 to 115 atoms): 271 to 510 s each on 32 vCPUs (AMD EPYC, Intel Xeon).", "rev-vdW-DF2 single point of a molecule in VASP, after a rough start in RPBE (2 atoms): 48 s on 8 vCPUs (AMD EPYC).", "RPBE single point of a molecule in VASP, after a rough start in RPBE (2 atoms): 26 s on 8 vCPUs (AMD EPYC).", "HSE06-D3(BJ) single point of a molecule in VASP, after a rough start in RPBE (2 atoms): 37 s on 8 vCPUs (AMD EPYC).", "r²SCAN+rVV10 force constants by finite differences in VASP, 5 runs (113 to 115 atoms): 1,636 to 2,765 s each on 32 vCPUs (AMD EPYC, Intel Xeon).", "r²SCAN+rVV10 force constants by finite differences in VASP (2 atoms): 359 s on 8 vCPUs (AMD EPYC).", "search for adsorbed complexes with the learned potential PET-MAD and D3(BJ) (115 atoms): 831 s on 16 vCPUs (AMD EPYC)."]}